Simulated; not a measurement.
{"formula": "Mg2Ge", "space_group": "Fm-3m", "property": "the electronic and static permittivities, Born charges and optical vibrations at Γ", "method": {"name": "a repeat of the dielectric response, starting from the crystal as relaxed in r²SCAN", "program": "VASP 6.6.1", "run_in": "r²SCAN", "the_first_calculation_was_run_in": "r²SCAN", "as_run": ["VASP calculated the response to a field from finite fields, and the vibrations at Γ from displacements in r²SCAN, for the crystal as our DFT code relaxed it."], "by_quantity": ["birefringence: r²SCAN, of the electrons alone, at long wavelengths; in size", "refractive index: r²SCAN, of the electrons alone, at long wavelengths"], "the_first_calculation_in_general": "Perturbation theory gives the electronic permittivity and, except in most magnets, the Born charges. Where it can't take the ground state's functional, another stands in. Harmonic vibrations give the ions' part. Against measurements, r²SCAN's electronic permittivity was typically 5% off (HSE06's 2%), at worst 31% high or 66% low, and the top frequency 3%. Across 120 crystals, r²SCAN's static permittivity was typically 4% off below 20, and 21% above. Our DFT code gives the electrons' response and force constants. A repeat uses VASP. Our own scripts take slopes where runs give only forces or Berry phases, impose symmetry and sum rules, find the modes, and apply Gonze and Lee's formulas.", "caveats": ["VASP's response to a field is on a fixed k-mesh, and unlike our DFT code's has no test of its own error."]}, "notes": ["VASP calculated the response to a field from finite fields, and the vibrations at Γ from displacements in r²SCAN, for the crystal as our DFT code relaxed it.", "VASP's response to a field is on a fixed k-mesh, and unlike our DFT code's has no test of its own error. We set its finite fields up to 2.5 times as strong as those from which VASP warns of tunnelling."], "values": {"electronic_permittivity": 12.57, "static_permittivity": 19.1, "refractive_index": 3.545, "birefringence": 0, "lowest_optical_vibration_at_Γ_in_cm⁻¹": 219, "highest_vibration_at_Γ_without_the_longitudinal_shift_in_cm⁻¹": 261, "highest_vibration_at_Γ_with_the_longitudinal_shift_in_cm⁻¹": 271}, "structure": {"cell": {"a": 6.367}, "sites": [["Mg", "8c", 0.25, 0.25, 0.25], ["Ge", "4a", 0, 0, 0]], "relaxed_in": "r²SCAN", "starting_structure": "a measured one from the Crystallography Open Database"}, "notes_on_the_results": {"notes": ["Electronic permittivity ε∞, with the ions held: 12.57. Well below the gap and above the vibrations, the mean gives a refractive index of 3.545.", "Born charges in e, as means over directions: Mg +1.74, Ge −3.48.", "Static permittivity, with the ions free and the cell held: 19.1. The ions' part comes from the vibration at 219 cm⁻¹, whose kinetic energy is 60% Mg and 40% Ge.", "Optical vibrations at Γ, without the longitudinal shift, in cm⁻¹: 219* (×3), 261 (×3). Those marked * are infrared-active. The lowest one's kinetic energy is 60% Mg and 40% Ge, and the highest one's 100% Mg. With the field that a long polar wave brings, the highest frequency in any direction is 271 cm⁻¹, and that vibration's kinetic energy is 60% Mg and 40% Ge."]}, "run_times": {"this_calculation": ["VASP, r²SCAN finite-field permittivity and Born charges with their ground state (3 atoms, 7×7×7 k-mesh): 20 min on 16 vCPUs (AMD EPYC).", "VASP, r²SCAN forces in one displaced cell for Γ phonons, 2 runs (3 atoms, 6×6×6 k-mesh): 22 to 27 s each on 16 vCPUs (AMD EPYC).", "Together these used 5.6 vCPU-hours."]}}